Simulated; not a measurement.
{"step": "CH3CH(CH3)NCCH2* → CH3C(CH3)NCCH2* + H*", "face": "NiSi(111)", "about": "Part of a network of reactions for the thermal atomic layer deposition of NiSi on itself. The slab was cut from the crystal at rev-vdW-DF2's lattice (a = 5.156, b = 3.364, c = 5.600 Å), and is 8.2 Å thick, with its lowest 57% of atoms held and Ni and Si outermost. In rev-vdW-DF2 it had the lowest surface energy, by only 1 to 3%, of 39 endings of 9 low-index faces that aren't polar, each in its smallest cell, at chemical potentials midway between those of the film's equilibria with its two neighbouring solids. In rev-vdW-DF2's tests of this slab with Cl, CO and an adatom, a finer k-mesh than the energies' moved an energy of adsorption by up to 0.01 eV (0.8%), a wider cell (where the site was the same) by 0.009 eV (0.7%), and more held layers by 0.03 eV (2.3%), where the percentages are of those energies' mean size.", "method": "Plane-wave PAW DFT in our DFT code. rev-vdW-DF2 made the structures and vibrations, from starts that learned potentials proposed, and r²SCAN+rVV10, optB88-vdW and RPBE are single points on those structures. optB88-vdW is close kin to rev-vdW-DF2, so their agreement shows little, and RPBE has no dispersion, so it binds large fragments too weakly. A star marks what is adsorbed. Each fragment is alone in its cell on a clean face, where a film that grows is crowded and rough. Energies are electronic, with no zero-point energy unless they say so. The slab is Ni42Si48, with its lowest 51 atoms held, in a cell of 1.16 nm² by 25 Å, with a dipole correction. Its k-mesh is 2×2 shifted for structures and 3×3 shifted for energies, which are extrapolated from a Gaussian smearing of 0.2 eV. Each energy had a search for lower electronic states. rev-vdW-DF2's also tested for a magnet, and the other methods have spin only where it found one. Wavenumbers are with the slab held still, so by the reduced mass the stretch of a bond to one of its atoms is too low, by up to about half where that atom is much the lighter. Reactants and products are each at their lowest found, and apart, from runs that aren't among those timed here. Free molecules and solids were relaxed in rev-vdW-DF2 too, in cells and meshes of their own, and each method has one cutoff for them and the slab. Atoms count as bonded within 1.22 times the sum of their covalent radii plus 0.1 Å, and hollows of different stacking aren't told apart.", "search": "The learned potential PET-MAD began 18 scans and 40 guesses with the bonds half made, and refined the lowest, which it also tried at 24 other places. Another learned potential climbed from 32 copies of the lowest tops. DFT tried 3 of the lowest paths, and a lower one may exist. Moves between sites and conformers are taken to be faster than the step. One calculator jumped between all these structures, which is the likely cause of any warning on its trajectory's energy.", "known_errors": ["Against 15 barriers of small molecules on Ru, Rh, Ir and NiAl, derived from measurements (three are those of functionals that match molecular beams, one of them RPBE), the mean absolute error was 0.41 eV (46% of the mean size) in rev-vdW-DF2, 0.50 (55%) in r²SCAN+rVV10, 0.35 (39%) in optB88-vdW and 0.16 (18%) in RPBE. On average rev-vdW-DF2 put the 7 from the gas 0.56 eV (77%) too low, the 5 splittings on the surface 0.29 eV (31%) too low and the 3 recombinations 0.28 eV (22%) too high. In rev-vdW-DF2, 29 differences between them of over 0.2 eV (0.87 on average) were 58% off, and 86% had the right sign. So rev-vdW-DF2 missed our pass mark (0.2 eV and 25%, with differences under 50% off and 85% right in sign). RPBE met it. Trends between faces are barely tested. No measured case had a halogen, a precursor or a large ligand, or was on Mo or a silicide.", "A random 162 steps were searched again on PET-MAD alone, about three times as hard and from another seed. In rev-vdW-DF2 its top was over 0.1 eV lower (about 14% of a typical barrier) in 24, and that much higher in 11. Only 10 of the lower ones were converged saddles that lead to the products, and those were at most 0.5 eV lower.", "As a test of the program alone, VASP made r²SCAN+rVV10 single points on the same structures for 1099 steps of smaller fragments without spin. Its barriers differed from our DFT code's by a mean 0.004 eV (0.6% of their mean size), and by at most 0.03."], "outcome": "The top is a saddle that was converged on DFT's forces, with a negative curvature along its mode. DFT relaxations from its two sides gave the structures before and after it. Those could stop at 0.05 eV/Å, so either may be a shelf and no true minimum.", "top_above_the_reactants_eV": {"rev-vdW-DF2": 1.03, "r²SCAN+rVV10": 1.1, "optB88-vdW": 1.01, "RPBE": 1.06, "range": "0.09 eV, 9% of their mean size (0.09 eV without RPBE)"}, "top_above_the_free_molecule_eV": {"rev-vdW-DF2": -1.65, "r²SCAN+rVV10": -1.9, "optB88-vdW": -1.68, "RPBE": -0.23, "range": "1.67 eV, 122% of their mean size (0.25 eV without RPBE)", "signs": "agree"}, "reaction_energy_eV": {"rev-vdW-DF2": 0.06, "r²SCAN+rVV10": -0.09, "optB88-vdW": 0.12, "RPBE": 0.32, "range": "0.41 eV, 278% of their mean size (0.21 eV without RPBE)", "signs": "differ"}, "rates": {"about": "By transition-state theory, at kT/h over the highest in free energy of the top and the two sides, with no tunnelling, diffusion or count of equivalent paths. Where two fragments meet, a constant is per site, and is to be multiplied by both coverages. The adsorbate's atoms vibrate harmonically on a rigid slab, with imaginary modes and those under 50 cm⁻¹ raised to that, which understates the entropy of what is loosely bound.", "°C": [200, 300, 400], "forward": {"rev-vdW-DF2_zero_point_change_to_the_top_eV": -0.16, "rev-vdW-DF2_prefactor_over_the_top_at_300_°C_per_s": "1.0e+13", "log10_rate_constant_per_s": {"rev-vdW-DF2": [3.6, 5.4, 6.6], "r²SCAN+rVV10": [3.0, 4.8, 6.1], "optB88-vdW": [3.9, 5.6, 6.7], "RPBE": [3.4, 5.1, 6.4], "range": [0.9, 0.8, 0.6], "range_without_RPBE": [0.9, 0.8, 0.6]}}, "backward": {"rev-vdW-DF2_zero_point_change_to_the_top_eV": -0.03, "rev-vdW-DF2_prefactor_over_the_top_at_300_°C_per_s": "5.3e+13", "log10_rate_constant_per_s": {"rev-vdW-DF2": [3.6, 5.4, 6.7], "r²SCAN+rVV10": [1.3, 3.5, 5.1], "optB88-vdW": [4.4, 6.1, 7.3], "RPBE": [6.0, 7.4, 8.4], "range": [4.7, 3.9, 3.3], "range_without_RPBE": [3.1, 2.6, 2.2]}}, "from_the_gas": {"about": "Of an ideal gas that is trapped at every collision, and then either leaves or takes this step, on 15 sites a nm².", "collisions_per_site_and_s_at_10_Pa": [8900.0, 8000.0, 7400.0], "log10_chance_per_collision": {"rev-vdW-DF2": [0.0, 0.0, 0.0], "r²SCAN+rVV10": [0.0, 0.0, 0.0], "optB88-vdW": [0.0, 0.0, 0.0], "RPBE": [-3.3, -3.8, -4.1], "range": [3.3, 3.8, 4.1], "range_without_RPBE": [0.0, 0.0, 0.0]}}}, "in_rev-vdW-DF2": {"apart": {"CH3CH(CH3)NCCH2*": "C to 1 Si (×2); N to 1 Si", "CH3C(CH3)NCCH2*": "C to 1 Ni; C to 1 Ni and 1 Si; N to 1 Si; C to 1 Si", "H*": "H to 1 Si"}, "along_the_path": {"before": {"eV_against_the_top_on_the_structures_mesh": -0.63, "parting_C6–H7_Å": 1.11, "bonded": "C to 1 Si; N to 1 Si"}, "top": {"eV_against_the_top_on_the_structures_mesh": 0.0, "parting_C6–H7_Å": 1.51, "bonded": "C to 1 Si; N to 1 Si; H to 1 Si"}, "after": {"eV_against_the_top_on_the_structures_mesh": -0.3, "parting_C6–H7_Å": 2.53, "bonded": "C to 1 Si; N to 1 Si; H to 1 Si"}}, "at_the_top": {"bonds_to_the_slab_Å": {"C4–Si(s)": [1.91], "N5–Si(s)": [1.88], "H7–Si(s)": [1.62]}, "own_bonds_Å": {"C1–C4": 1.34, "C4–N5": 1.44, "N5–C6": 1.36, "C6–C8": 1.51, "C6–C12": 1.51}, "bader_charge_e": -1.43, "bader_charges_e": {"C1": -0.04, "C4": -0.36, "N5": -1.37, "C6": 0.47, "C8": 0.02, "C12": 0.03}, "work_function_eV": {"clean": 4.92, "with_it": 3.97}, "largest_move_of_a_slab_atom_Å": 0.36, "wavenumbers_cm-1": "539i 80 111 123 148 169 212 249 254 276 315 417 431 479 609 649 726 812 861 877 910 930 979 1034 1053 1123 1225 1296 1349 1361 1365 1409 1413 1428 1437 1524 1564 2928 2945 2997 3011 3027 3035 3042 3111", "structure_Å": "C1 0.00 0.00 2.43; H2 0.13 -1.08 2.33; H3 -0.47 0.37 3.35; C4 0.39 0.83 1.45; N5 0.20 2.25 1.53; C6 1.00 3.01 2.33; H7 2.17 3.36 1.44; C8 0.53 4.41 2.66; H9 -0.05 4.35 3.60; H10 1.38 5.09 2.82; H11 -0.13 4.82 1.89; C12 1.84 2.36 3.39; H13 1.21 2.05 4.24; H14 2.37 1.47 3.02; H15 2.58 3.08 3.77; Si(s) 1.21 0.34 -0.20; Si(s) -0.52 2.75 -0.13; Si(s) 2.78 3.32 -0.06"}}, "notes": ["No barrier was sought between the gas and its adsorbed state."], "run_times": ["a search for a fragment's poses with the learned potential PET-MAD (105 atoms): 1,333 s on 16 vCPUs (Intel Xeon).", "a search for a step's saddles with the learned potential PET-MAD (105 atoms): 1,529 s on 16 vCPUs (AMD EPYC).", "rev-vdW-DF2 search for a saddle and its ends in our DFT code, with the learned potential PET-MAD choosing the steps, 2 runs (105 atoms): 418 to 981 s each on 16 vCPUs (AMD EPYC, Intel Xeon).", "rev-vdW-DF2 relaxation of a slab in our DFT code (90 atoms): 40 s on 16 vCPUs (AMD EPYC).", "rev-vdW-DF2 single point on a slab in our DFT code, with a search for lower electronic states, 3 runs (90 to 105 atoms): 27 to 273 s each on 16 vCPUs (AMD EPYC).", "r²SCAN+rVV10 single point on a slab in our DFT code, with a search for lower electronic states, 2 runs (90 to 105 atoms): 126 to 161 s each on 16 vCPUs (AMD EPYC).", "optB88-vdW single point on a slab in our DFT code, with a search for lower electronic states, 2 runs (90 to 105 atoms): 44 to 82 s each on 16 vCPUs (AMD EPYC, Intel Xeon).", "RPBE single point on a slab in our DFT code, with a search for lower electronic states, 2 runs (90 to 105 atoms): 29 to 79 s each on 16 vCPUs (AMD EPYC, Intel Xeon).", "searches for saddles and their ends with a learned potential, and not DFT (105 atoms): 13 s on one shared H100.", "rev-vdW-DF2 force constants of an adsorbate by finite differences in our DFT code, 3 runs (105 atoms): 431 to 459 s each on 16 vCPUs (AMD EPYC)."]}